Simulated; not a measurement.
{"formula": "Ba2Pb2YCu3O8", "space_group": "P222_1", "property": "effective masses", "method": {"name": "r²SCAN without spin–orbit coupling or phonons, as the bare bands' conductivity masses, averaged over each edge's carriers at 300 K", "program": "The DFT code and BoltzTraP2 26.3.1", "known_error": "We have no test on magnets, whose masses depend strongly on the functional."}, "notes": ["A carrier's mass is the harmonic mean over directions.", "The distance to the next band is the least at one k-point, among the states within 0.1 eV of the edge.", "Spin–orbit coupling on its heavy atoms can change the masses markedly.", "The moments are held in their order, which a real crystal may have lost at 300 K. Another order, even of nearly the same energy, can halve or double a heavy mass.", "Values are capped at 50 mₑ. A heavier mass is only rough, and the interpolation's noise can make it far too light.", "Coordinates of k are in the reciprocal axes of the conventional cell.", "The remaining notes are on the crystal's structure and ground state.", "r²SCAN binds monovalent Cu in oxides too weakly against divalent Cu and the metal, by about 0.1 eV for each Cu atom in our test against measurement. So it makes Cu₂O unstable against CuO and Cu, though the real one is stable.", "r²SCAN can choose the wrong magnetic order, or give one to a crystal that really has none."], "caution": "Some of these results are doubtful; see the notes after them.", "structure": {"cell": {"a": 5.436, "b": 16.364, "c": 5.49}, "sites": [["Ba", "4e", 0.2505, 0.2226, 0.0009], ["Pb", "4e", 0.2396, 0.3895, 0.4878], ["Y", "2a", 0.25, 0, 0], ["Cu", "2b", 0.2335, 0.5, 0], ["Cu", "4e", 0.2499, 0.0977, 0.5002], ["O", "2c", 0, 0.0876, 0.25], ["O", "2c", 0, 0.9128, 0.25], ["O", "2d", 0.5, 0.0876, 0.25], ["O", "2d", 0.5, 0.9129, 0.25], ["O", "4e", 0.2214, 0.3901, 0.067], ["O", "4e", 0.2486, 0.2561, 0.5027]], "relaxed_in": "r²SCAN", "starting_structure": "a calculated one from the Materials Project"}, "values": {"electron_mass_mₑ": 0.95, "electron_masses_by_direction_mₑ": {"along c": 0.67, "along a": 0.68, "along b": 5.3}, "electron_density_of_states_mass_mₑ": 1.6, "effective_density_of_conduction_states_at_300_K_per_cm3": 5.1e+19, "conduction_bottom_at": "zone-boundary point k = (0.5, 0.5, 0.5)", "distance_to_the_next_conduction_band_of_its_spin_eV": 0.0, "hole_mass_mₑ": 1.3, "hole_masses_by_direction_mₑ": {"along c": 0.7, "along a": 1.2, "along b": "over 50"}, "hole_density_of_states_mass_mₑ": 3.5, "effective_density_of_valence_states_at_300_K_per_cm3": 1.7e+20, "valence_top_at": "zone-boundary point k = (0.5, 0.5, 0.5)", "distance_to_the_next_valence_band_of_its_spin_eV": 0.0}, "ground_state": {"method": "r²SCAN", "program": "dft", "energy_above_hull_meV_per_atom": 1, "magnetic_order": "antiferromagnetic"}, "notes_on_the_results": {"notes": ["Two bands of one spin meet at the conduction bottom, to within 5 meV.", "Holes, whose edge lies at the zone-boundary point k = (0.5, 0.5, 0.5): 0.70 mₑ along c, 1.23 along a and over 61 along b, with a harmonic mean of 1.33. Their density-of-states mass, with all bands and valleys, is 3.54 mₑ. Two bands of one spin meet at the edge, to within 5 meV.", "HSE06 puts the valence top at zone-boundary point k = (0.5, 0, 0.5), so the holes' masses may differ from these.", "The gap of these bands, 0.41 eV, is well under HSE06's, 2.05, but HSE06 can overstate the gaps of such compounds, so either may be the nearer.", "The remaining notes are on the crystal's structure and ground state.", "The ground state's band edges weren't searched for again with spin–orbit coupling, so its gap with that may be too wide.", "Without a U, the gap in r²SCAN of a compound with moments on an open d shell can be several times too narrow."]}, "run_times": {"this_property": ["r²SCAN single point with band energies, 9 runs (32 atoms, 100 k-points, spin-polarised): from 73 s (bands at 1 k-point) to 4.7 min (bands at 250 k-points) on 16 vCPUs (AMD EPYC), summing to 30 min.", "BoltzTraP2, band interpolation and Boltzmann transport (32 atoms, 16 bands, 779 irreducible k-points): 20 s on 4 vCPUs (Intel Xeon).", "Together these used 8.0 vCPU-hours."]}}